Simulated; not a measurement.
{"material": "amorphous Y₁O₁.₂₉N₀.₁₄ on monolayer WS₂", "family": "amorphous insulators on monolayer channels", "design": {"channel": "WS2", "host": "Y", "guest": "Y", "share": 0.4, "nitrogen": 0.1}, "what": "one periodic stack of amorphous Y₁O₁.₂₉N₀.₁₄ and monolayer WS₂, with two interfaces", "formula": "W12Y45H8N7O61S24", "method": "A stack is periodic, with one perfect trigonal prismatic sheet of 12 formula units between the two faces of a film of the insulator. The film was melted and quenched alone by the learned potential PET-MAD, with every mass set to 25 u, and four hydrogens on each face, which extra anions balance (two H₂O in an oxide). Restraints kept it within 21 Å, the anions apart, and each hydrogen on an anion near its face. That potential, with D3's dispersion, laid the sheet on the film and set the stack's height. Then r²SCAN+rVV10 relaxed its atoms for up to about eight steps at Γ, and r²SCAN at one other k-point lined up the sheet and the film's middle by the potentials at their atoms. The insulator's edges are medians over 6 cells of the glass alone, which PET-MAD quenched and r²SCAN relaxed. They are from PBE0 with 1/ε∞ of exact exchange, in one snapshot of PET-MAD's zero-point and 300 K vibrations. The sheet is cut from the 2H crystal, as r²SCAN+rVV10 relaxes that. Its edges are the free sheet's in HSE06, each moved as spin–orbit coupling moves r²SCAN's. The code is our DFT code, but for the crystal, the spin–orbit shifts and the glass's ε∞, which are VASP's.", "check_against_measurements": {"summary": "This method failed its check, against 20 barriers for holes by photoemission on MoS₂ and WS₂ of one or more layers. A change of insulator was 1.31 eV off (root mean square), where 0.5 was allowed and predicting no change gives 1.28. The values were 1.0 eV off, and the worst, one each of TiO₂ and ZnO, 2.5 eV. Three changes of channel on silica were 0.95 eV off, against 0.57. Six conduction edges by internal photoemission were from 0.4 eV too low to 1.4 eV too high. These figures are from before hydrogen was tethered to the anions in the melt. The channel's gap, which the barrier for electrons subtracts, is unchecked, as are the density, the permittivity and the bonds.", "properties": {}}, "caveats": ["The barriers rest on the dipoles of the film's faces, which the potential and the assumed amount of hydrogen set, and the standard errors leave that out. The potential feels no long-range field, and nothing keeps a film unpolarised. So a stack's barriers are for the film's middle, between faces whose own can differ by 2 eV. An insulator that is grown on a sheet may meet it quite differently, and its screening of the sheet's gap isn't included.", "A stack has a gap if r²SCAN gives it over 0.3 eV at its one k-point. The others are averaged in, and the mean is unsound if they are the majority.", "By our own rule, a cell is partly crystallised if its cations' strongest Bragg peak is over half a perfect crystal's. Glassy ones have 0.15 to 0.4 of it, and some lie between.", "The hybrid's gaps of these glasses can miss those of real films by about 2 eV either way. Silica's is 9.9 eV against a measured 8.9 (Afanas'ev and Stesmans, 2000).", "The quick quench leaves defects in some films, such as molecules of water, or silicon with under four anions."], "against_photoemission": "This very pair wasn't compared. In the check's Y₂O₃ on monolayer WS₂, the barrier for holes is 1.40 eV below one group's measured value. Nitrogen moves the valence edge, and this design may miss by another amount.", "this_stack": {"electron_barrier_ev": null, "hole_barrier_ev": null, "r2scan_gap_at_one_k_point_ev": 0.134}, "mean_of_all_stacks": {"electron_barrier_ev": null, "hole_barrier_ev": null, "percent_with_a_gap": 37.5}, "partly_crystallised": false, "strongest_bragg_peak_of_the_cations": 0.393, "closest_pair_across_without_hydrogen": {"atoms": "S–O", "angstrom": 2.85}, "hydrogens_on_no_anion": 0, "oxygens_with_two_or_more_hydrogens": 0, "quench_ps": 14.7, "structure_from_learned_potential": {"lattice_angstrom": [[10.97, 0.0, 0.0], [-5.485, 9.5, 0.0], [0.0, 0.0, 24.848]], "sites_fractional": [["W", 0.1761, 0.6781, 0.0529], ["S", 0.8446, 0.3431, 0.9899], ["S", 0.8413, 0.3497, 0.1143], ["W", 0.3424, 0.0113, 0.0538], ["S", 0.0108, 0.6798, 0.989], ["S", 0.0064, 0.6765, 0.1138], ["W", 0.1785, 0.178, 0.0553], ["S", 0.8434, 0.8474, 0.9894], ["S", 0.8418, 0.8439, 0.116], ["W", 0.3423, 0.5121, 0.0534], ["S", 0.0139, 0.1809, 0.9943], ["S", 0.0097, 0.1786, 0.1174], ["W", 0.5082, 0.8441, 0.0535], ["S", 0.1749, 0.5102, 0.9905], ["S", 0.1766, 0.5134, 0.1171], ["W", 0.5103, 0.3453, 0.052], ["S", 0.1761, 0.0128, 0.9912], ["S", 0.1758, 0.0098, 0.1174], ["W", 0.6756, 0.6788, 0.052], ["S", 0.3408, 0.3438, 0.9902], ["S", 0.3471, 0.3475, 0.1156], ["W", 0.8433, 0.0113, 0.054], ["S", 0.5074, 0.6784, 0.9902], ["S", 0.5102, 0.6785, 0.116], ["W", 0.6763, 0.1792, 0.0525], ["S", 0.3432, 0.8458, 0.9904], ["S", 0.3414, 0.8442, 0.1165], ["W", 0.8415, 0.5124, 0.0507], ["S", 0.5091, 0.1766, 0.99], ["S", 0.5108, 0.1796, 0.1158], ["W", 0.0089, 0.8457, 0.0528], ["S", 0.6749, 0.5118, 0.9883], ["S", 0.6766, 0.5125, 0.1141], ["W", 0.0106, 0.3473, 0.0547], ["S", 0.6765, 0.0113, 0.9906], ["S", 0.6755, 0.0124, 0.1152], ["Y", 0.0353, 0.482, 0.383], ["O", 0.7731, 0.004, 0.2808], ["O", 0.8011, 0.1733, 0.6282], ["Y", 0.6625, 0.2197, 0.5799], ["Y", 0.7709, 0.761, 0.42], ["O", 0.2851, 0.9379, 0.6467], ["O", 0.3201, 0.1167, 0.8746], ["O", 0.0881, 0.433, 0.5795], ["O", 0.9056, 0.5525, 0.3348], ["O", 0.1565, 0.59, 0.6737], ["O", 0.0167, 0.8713, 0.4077], ["Y", 0.3429, 0.2726, 0.5447], ["O", 0.4606, 0.2578, 0.3438], ["Y", 0.9801, 0.1601, 0.2428], ["Y", 0.8434, 0.9026, 0.8488], ["O", 0.894, 0.6765, 0.6534], ["Y", 0.0061, 0.1886, 0.6097], ["Y", 0.7269, 0.1782, 0.7084], ["Y", 0.2473, 0.4392, 0.3102], ["O", 0.2028, 0.3381, 0.7972], ["N", 0.9332, 0.1349, 0.8794], ["Y", 0.0075, 0.5753, 0.6114], ["O", 0.1697, 0.5813, 0.2904], ["Y", 0.7604, 0.0804, 0.4784], ["Y", 0.4084, 0.7588, 0.4213], ["Y", 0.4645, 0.16, 0.8034], ["Y", 0.0761, 0.7737, 0.4774], ["Y", 0.8089, 0.1376, 0.3557], ["O", 0.0557, 0.6197, 0.7796], ["O", 0.593, 0.7748, 0.4609], ["Y", 0.5996, 0.7755, 0.2917], ["Y", 0.7447, 0.5048, 0.7981], ["O", 0.574, 0.9489, 0.7022], ["O", 0.6555, 0.5667, 0.725], ["O", 0.0402, 0.9762, 0.2584], ["Y", 0.2778, 0.141, 0.2858], ["N", 0.6322, 0.5082, 0.4197], ["Y", 0.3704, 0.169, 0.6611], ["O", 0.7732, 0.7309, 0.3283], ["O", 0.6063, 0.7776, 0.8627], ["Y", 0.9365, 0.4551, 0.2574], ["Y", 0.4218, 0.4397, 0.7497], ["O", 0.9292, 0.281, 0.4246], ["Y", 0.0007, 0.7917, 0.3195], ["O", 0.4056, 0.7517, 0.6169], ["Y", 0.6629, 0.4877, 0.3289], ["Y", 0.457, 0.1054, 0.468], ["N", 0.892, 0.9733, 0.6516], ["O", 0.5056, 0.8369, 0.2284], ["O", 0.431, 0.1187, 0.5568], ["O", 0.9233, 0.2509, 0.7584], ["O", 0.5713, 0.4326, 0.5444], ["Y", 0.5688, 0.6258, 0.5261], ["O", 0.7631, 0.9192, 0.7735], ["O", 0.4541, 0.8301, 0.3356], ["Y", 0.0546, 0.8993, 0.6284], ["Y", 0.0733, 0.1388, 0.7391], ["O", 0.4798, 0.5405, 0.3159], ["Y", 0.1128, 0.4085, 0.494], ["N", 0.2503, 0.5108, 0.4098], ["Y", 0.6636, 0.5089, 0.6348], ["O", 0.1421, 0.3216, 0.6809], ["Y", 0.0785, 0.0971, 0.426], ["O", 0.6828, 0.1954, 0.3065], ["Y", 0.1234, 0.4755, 0.7506], ["Y", 0.8227, 0.7915, 0.7188], ["Y", 0.3029, 0.8036, 0.2625], ["O", 0.8207, 0.4231, 0.8689], ["N", 0.3177, 0.8674, 0.4732], ["O", 0.8035, 0.4483, 0.5787], ["O", 0.9929, 0.3115, 0.3108], ["O", 0.6912, 0.2939, 0.7723], ["O", 0.5214, 0.3917, 0.816], ["O", 0.4285, 0.0484, 0.2511], ["O", 0.862, 0.2509, 0.2114], ["O", 0.334, 0.4737, 0.536], ["Y", 0.7565, 0.4736, 0.4877], ["Y", 0.3543, 0.8846, 0.5657], ["O", 0.1119, 0.7739, 0.565], ["O", 0.0622, 0.9193, 0.7189], ["O", 0.6154, 0.9922, 0.5519], ["O", 0.6021, 0.0607, 0.8302], ["Y", 0.8143, 0.2306, 0.8356], ["O", 0.1863, 0.2157, 0.3527], ["Y", 0.3982, 0.3794, 0.405], ["O", 0.3756, 0.6343, 0.7462], ["O", 0.0578, 0.7119, 0.2378], ["O", 0.6002, 0.2628, 0.66], ["O", 0.737, 0.4657, 0.2436], ["O", 0.8431, 0.9964, 0.4129], ["Y", 0.2934, 0.5128, 0.6273], ["O", 0.4238, 0.402, 0.651], ["O", 0.1861, 0.1315, 0.6056], ["O", 0.0025, 0.176, 0.5125], ["Y", 0.3327, 0.802, 0.6964], ["O", 0.0009, 0.5526, 0.464], ["O", 0.6872, 0.2428, 0.4921], ["O", 0.6346, 0.6923, 0.6064], ["O", 0.3434, 0.9179, 0.7739], ["Y", 0.5397, 0.8614, 0.7917], ["O", 0.2341, 0.9209, 0.3235], ["Y", 0.1713, 0.2112, 0.8667], ["O", 0.5999, 0.0525, 0.4114], ["O", 0.8737, 0.7409, 0.8066], ["N", 0.3037, 0.1943, 0.4613], ["Y", 0.4797, 0.0641, 0.3415], ["O", 0.3246, 0.1964, 0.7421], ["N", 0.2211, 0.2882, 0.2411], ["O", 0.0698, 0.0294, 0.8189], ["Y", 0.6396, 0.0791, 0.23], ["Y", 0.1105, 0.8375, 0.7903], ["Y", 0.6601, 0.9033, 0.6255], ["O", 0.8373, 0.7071, 0.4961], ["H", 0.0471, 0.9413, 0.2235], ["H", 0.0269, 0.7279, 0.2035], ["H", 0.6919, 0.4569, 0.2095], ["H", 0.2695, 0.3351, 0.206], ["H", 0.3635, 0.1144, 0.908], ["H", 0.8735, 0.4793, 0.899], ["H", 0.8923, 0.1311, 0.9166], ["H", 0.5536, 0.7308, 0.8945]]}, "structure_after_r2scan": {"lattice_angstrom": [[10.97, 0.0, 0.0], [-5.485, 9.5, 0.0], [0.0, 0.0, 24.848]], "sites_fractional": [["W", 0.1972, 0.7298, 0.0532], ["S", 0.8655, 0.3945, 0.991], ["S", 0.8626, 0.3988, 0.1173], ["W", 0.3631, 0.0622, 0.0536], ["S", 0.0309, 0.7302, 0.9894], ["S", 0.0287, 0.7297, 0.1147], ["W", 0.1975, 0.2296, 0.0553], ["S", 0.8632, 0.8975, 0.9898], ["S", 0.8627, 0.8945, 0.1164], ["W", 0.3635, 0.5626, 0.0538], ["S", 0.0335, 0.2331, 0.9931], ["S", 0.0308, 0.2284, 0.1187], ["W", 0.5286, 0.8943, 0.053], ["S", 0.1953, 0.5609, 0.9912], ["S", 0.1985, 0.565, 0.1179], ["W", 0.531, 0.3964, 0.0528], ["S", 0.1965, 0.0651, 0.9909], ["S", 0.1965, 0.061, 0.1175], ["W", 0.6957, 0.7286, 0.0524], ["S", 0.3621, 0.3949, 0.9905], ["S", 0.3664, 0.3975, 0.1169], ["W", 0.8649, 0.0638, 0.0541], ["S", 0.528, 0.7278, 0.9898], ["S", 0.5309, 0.7292, 0.1164], ["W", 0.6977, 0.2304, 0.0539], ["S", 0.3629, 0.8958, 0.9898], ["S", 0.3632, 0.8955, 0.1167], ["W", 0.8627, 0.5624, 0.0522], ["S", 0.5309, 0.2289, 0.9903], ["S", 0.53, 0.2296, 0.1168], ["W", 0.03, 0.8971, 0.0528], ["S", 0.6961, 0.5622, 0.9889], ["S", 0.6972, 0.5635, 0.1157], ["W", 0.0302, 0.3964, 0.0559], ["S", 0.6977, 0.0634, 0.9907], ["S", 0.6948, 0.0607, 0.1157], ["Y", 0.0271, 0.4697, 0.3843], ["O", 0.7652, 0.9963, 0.281], ["O", 0.7904, 0.1538, 0.6313], ["Y", 0.6529, 0.1993, 0.5813], ["Y", 0.7616, 0.7451, 0.4212], ["O", 0.2715, 0.9135, 0.648], ["O", 0.2989, 0.0687, 0.8708], ["O", 0.0766, 0.4107, 0.578], ["O", 0.8996, 0.543, 0.3351], ["O", 0.1425, 0.5631, 0.6695], ["O", 0.0068, 0.855, 0.4082], ["Y", 0.3343, 0.2546, 0.5457], ["O", 0.4521, 0.2507, 0.3409], ["Y", 0.9767, 0.1556, 0.2467], ["Y", 0.8495, 0.891, 0.8467], ["O", 0.8831, 0.6576, 0.6532], ["Y", 0.9955, 0.171, 0.6077], ["Y", 0.711, 0.1631, 0.7095], ["Y", 0.2431, 0.4309, 0.3127], ["O", 0.1943, 0.3234, 0.7924], ["N", 0.9476, 0.1277, 0.8799], ["Y", 0.9974, 0.5549, 0.6088], ["O", 0.1636, 0.5704, 0.2914], ["Y", 0.7492, 0.0603, 0.4796], ["Y", 0.4035, 0.7469, 0.4219], ["Y", 0.4653, 0.143, 0.8047], ["Y", 0.0678, 0.7578, 0.4781], ["Y", 0.7991, 0.1245, 0.3581], ["O", 0.1193, 0.652, 0.7682], ["O", 0.5866, 0.7622, 0.4624], ["Y", 0.5934, 0.7654, 0.2916], ["Y", 0.7195, 0.4886, 0.8047], ["O", 0.5682, 0.9302, 0.7039], ["O", 0.6463, 0.5431, 0.7287], ["O", 0.0303, 0.9663, 0.2595], ["Y", 0.2697, 0.1292, 0.2851], ["N", 0.6229, 0.493, 0.4193], ["Y", 0.3557, 0.1437, 0.6632], ["O", 0.7651, 0.7201, 0.3288], ["O", 0.6105, 0.7539, 0.8564], ["Y", 0.9318, 0.447, 0.2593], ["Y", 0.4089, 0.4145, 0.7469], ["O", 0.921, 0.2679, 0.425], ["Y", 0.9923, 0.7808, 0.3214], ["O", 0.3954, 0.7335, 0.6186], ["Y", 0.6544, 0.4772, 0.3288], ["Y", 0.4462, 0.0848, 0.4707], ["N", 0.8831, 0.9554, 0.653], ["O", 0.499, 0.8292, 0.2273], ["O", 0.4208, 0.1, 0.5591], ["O", 0.9122, 0.2377, 0.7571], ["O", 0.5623, 0.4158, 0.5448], ["Y", 0.5594, 0.6086, 0.5269], ["O", 0.7787, 0.917, 0.7714], ["O", 0.4481, 0.8212, 0.335], ["Y", 0.0458, 0.8808, 0.6269], ["Y", 0.0293, 0.1089, 0.7354], ["O", 0.4748, 0.5328, 0.3121], ["Y", 0.1036, 0.3899, 0.4934], ["N", 0.2447, 0.496, 0.4084], ["Y", 0.6513, 0.4866, 0.635], ["O", 0.128, 0.2974, 0.6798], ["Y", 0.069, 0.0805, 0.4258], ["O", 0.676, 0.1875, 0.3083], ["Y", 0.1206, 0.4576, 0.7466], ["Y", 0.8199, 0.7657, 0.7178], ["Y", 0.2975, 0.7945, 0.2654], ["O", 0.8482, 0.4295, 0.8646], ["N", 0.3086, 0.8478, 0.474], ["O", 0.7903, 0.4275, 0.5798], ["O", 0.9843, 0.3014, 0.3115], ["O", 0.6879, 0.2871, 0.777], ["O", 0.498, 0.3701, 0.8237], ["O", 0.4229, 0.0419, 0.2513], ["O", 0.8574, 0.2427, 0.2098], ["O", 0.3255, 0.4553, 0.5364], ["Y", 0.7461, 0.4551, 0.4885], ["Y", 0.344, 0.8649, 0.5681], ["O", 0.1014, 0.7565, 0.5648], ["O", 0.0576, 0.9076, 0.7167], ["O", 0.6053, 0.9732, 0.5535], ["O", 0.6138, 0.0484, 0.8305], ["Y", 0.8213, 0.223, 0.8355], ["O", 0.1739, 0.1981, 0.3517], ["Y", 0.3895, 0.361, 0.4058], ["O", 0.3669, 0.6033, 0.7375], ["O", 0.0517, 0.6986, 0.2386], ["O", 0.5875, 0.2415, 0.6614], ["O", 0.7334, 0.4584, 0.2424], ["O", 0.8341, 0.9818, 0.4126], ["Y", 0.2871, 0.4966, 0.6273], ["O", 0.4123, 0.3773, 0.652], ["O", 0.1741, 0.1113, 0.6046], ["O", 0.989, 0.1558, 0.5117], ["Y", 0.3103, 0.7726, 0.7006], ["O", 0.9922, 0.5359, 0.4658], ["O", 0.677, 0.2236, 0.4935], ["O", 0.62, 0.6691, 0.6084], ["O", 0.3599, 0.9184, 0.7738], ["Y", 0.5452, 0.8547, 0.7889], ["O", 0.2281, 0.9131, 0.3238], ["Y", 0.1841, 0.1998, 0.8579], ["O", 0.5896, 0.0367, 0.4118], ["O", 0.8798, 0.725, 0.8067], ["N", 0.2962, 0.1759, 0.4613], ["Y", 0.4715, 0.0569, 0.3431], ["O", 0.3317, 0.1765, 0.7457], ["N", 0.2142, 0.2796, 0.2386], ["O", 0.0646, 0.018, 0.8136], ["Y", 0.6354, 0.0713, 0.2331], ["Y", 0.1249, 0.8467, 0.7884], ["Y", 0.6483, 0.8824, 0.6275], ["O", 0.8263, 0.6885, 0.4969], ["H", 0.0295, 0.9267, 0.2247], ["H", 0.0152, 0.7195, 0.2068], ["H", 0.6698, 0.4183, 0.2126], ["H", 0.2882, 0.3472, 0.2121], ["H", 0.3296, 0.0527, 0.9049], ["H", 0.9236, 0.4999, 0.8858], ["H", 0.9041, 0.1248, 0.9166], ["H", 0.5506, 0.6879, 0.8831]]}, "definitions": "The barrier for holes is the channel's valence edge less the insulator's, and that for electrons is the insulator's conduction edge less the channel's. By our own rule, the glass's valence edge passes over one filled level for every 20 anions, which in oxides usually puts it 0.2 to 0.7 eV under the highest, and with nitrogen can put it further. Its conduction edge passes over up to as many empty levels that are spread over fewer than ten atoms.", "notes_on_the_results": {"why_null": "Most of this design's stacks have no gap, so charge can cross their interfaces and pin the line-up. The mean barriers are left null, as are those of each stack with no gap."}, "run_times": ["r²SCAN and HSE06 on the channel in our DFT code, 2 runs (3 to 12 atoms): 22 to 28 s each on 16 vCPUs (AMD EPYC, Intel Xeon).", "melt, quench and vibrations of the glass with PET-MAD, 6 runs (102 atoms): 1,821 to 2,378 s each on 4 vCPUs (AMD EPYC).", "r²SCAN relaxation of the glass in our DFT code, 6 runs (102 atoms): 200 to 579 s each on 16 vCPUs (AMD EPYC, Intel Xeon).", "levels of the glass in our DFT code, once with HSE06 and twice with dielectric-dependent PBE0, 6 runs (102 atoms): 327 to 630 s each on 16 vCPUs (AMD EPYC, Intel Xeon).", "melt and quench of the film with PET-MAD, 16 runs (121 atoms): 1,274 to 2,051 s each on 4 vCPUs (AMD EPYC, Intel Xeon).", "relaxation of the sheet on the film with PET-MAD and D3, 16 runs (157 atoms): 256 to 675 s each on 4 vCPUs (AMD EPYC, Intel Xeon).", "r²SCAN+rVV10 relaxation of the stack in our DFT code, 16 runs (157 atoms): 77 to 221 s each on 16 vCPUs (AMD EPYC, Intel Xeon)."]}